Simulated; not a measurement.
{"formula": "Sr2Cu2Sn", "space_group": "Immm", "property": "electric field gradients and quadrupole couplings", "method": {"name": "r²SCAN", "program": "dft", "known_error": "In our tests on 74 crystals, 83 quadrupole couplings of various elements lay typically 10% from the measured ones, and within 25% four times in five, though small ones can be far off."}, "notes": ["The gradients are for atoms at rest. Vzz is the tensor's principal value of largest size. A coupling is the size of eQVzz/h, for the isotope's tabulated quadrupole moment Q (Stone, IAEA, INDC(NDS)-0833, 2021).", "Spin–orbit coupling is left out, which can move the gradients at and beside Sn. In our tests it moved some heavy elements' by next to nothing, and Bi's in Bi₂Se₃ by over half."], "caution": "Some of these results are doubtful; see the notes after them.", "values": {"sites": {"Sr": {"Vzz_1e21_V_per_m2": 2.94, "asymmetry": 0.48, "isotope": "87Sr", "quadrupole_coupling_size_MHz": 21.7, "highest_NQR_line_MHz": 3.55}, "Cu": {"Vzz_1e21_V_per_m2": 8.02, "asymmetry": 0.04, "Vzz_axis": "along c", "isotope": "63Cu", "quadrupole_coupling_size_MHz": 42.7, "highest_NQR_line_MHz": 21.3}, "Sn": {"Vzz_1e21_V_per_m2": 2.28, "asymmetry": 0.31}}}, "structure": {"cell": {"a": 4.59, "b": 5.828, "c": 9.293}, "sites": [["Sr", "4i", 0, 0, 0.2989], ["Cu", "4g", 0, 0.2821, 0], ["Sn", "2b", 0, 0.5, 0.5]], "relaxed_in": "r²SCAN", "starting_structure": "a calculated one from the Alexandria database"}, "ground_state": {"method": "r²SCAN", "program": "dft", "energy_above_hull_meV_per_atom": 123, "magnetic_order": "none"}, "notes_on_the_results": {"notes": ["By Löwdin's projections, Cu's d orbitals hold 9.78 electrons, and dxy + dx²−y² − (dxz + dyz)/2 − dz² is 0.00, with z along the axis of Vzz. These counts move charge from anions to cations, so they compare only between sites with like neighbours, and to about 0.03 electron. A positive imbalance makes Vzz more positive, but uneven p orbitals, which aren't counted, often outweigh it.", "At Sr and Sn, a coarser mesh of k-points may change the gradient by up to a quarter, or by 0.04 × 10²¹ V/m² where it is small."]}, "run_times": {"this_property": ["r²SCAN single point with electric field gradients (5 atoms, 3,645 k-points): 15 s on 16 vCPUs (AMD EPYC).", "r²SCAN single point with electric field gradients (5 atoms, 1,568 k-points): 26 s on 4 vCPUs (AMD EPYC).", "r²SCAN single point (5 atoms, 784 k-points): 20 s on 4 vCPUs (AMD EPYC).", "Together these used 7.1 vCPU-minutes."]}}